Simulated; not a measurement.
{"formula": "Ba2BiCoO5", "space_group": "Cmc2_1", "property": "relaxed structure and formation energy", "method": {"name": "r²SCAN+U (U = 2.3 eV on Co)", "program": "dft", "known_error": "On oxides and halides with a U in our tests, it missed measured formation enthalpies by 0.03 eV per atom and volumes by 1% on average. Its competing phases and elements may have used any of our builds. Put on one zero, their energies agreed within 0.13 meV per atom in nine of ten, but about one magnetic run in fifty ended in another state."}, "notes": ["A learned potential took the relaxation's first steps, and DFT finished it. No distortion of lower symmetry was looked for, except any that an order of spins or orbitals brings, so the crystal may be unstable against one.", "The values with spin–orbit coupling rest on a further run, with no atom moved and the spins started along c. All the others leave it out. In our tests on four compounds of Pb, formation energies lay 0.12 eV per atom below measured enthalpies on average without the coupling, and 0.03 below with it.", "The hull is built from a list of measured and predicted phases of these elements, in the same method. Most of those were relaxed by a learned potential and then loosely by DFT, which in a few left the potential's cell as it was.", "The energies of the metals with a U, and of O₂, F₂ and Cl₂, each have a shift that is fitted to measured formation enthalpies.", "A label such as Ba1 counts that element's sites, in the structure's order.", "The formation energy is relative to bcc Ba, rhombohedral Bi, Co's fitted energy and O₂'s fitted energy.", "Our list of phases has no other structure of this formula, so none was compared.", "Its gap is called direct or indirect in the zone of the magnetic cell, which is twice as large as the crystal's primitive cell and folds its bands.", "In our tests on oxides, the gap in r²SCAN with a U missed measured ones by 0.5 eV on average, and was about as often too wide as too narrow.", "r²SCAN+U can choose the wrong magnetic order, or give one to a crystal that really has none."], "caution": "Some of these results are doubtful; see the notes after them.", "values": {"formation_energy_eV_per_atom": -2.04, "energy_above_hull_meV_per_atom": 76, "band_gap_eV": 1.47, "gap_is_direct": false, "least_direct_gap_eV": 1.49, "density_g_per_cm3": 6.61, "volume_Å3_per_atom": 17.38, "magnetic_order": "antiferromagnetic", "kind_of_order_is_decided_in_this_method": true, "net_moment_μB_per_formula_unit": 0.0, "formation_energy_with_spin_orbit_eV_per_atom": -1.993, "band_gap_with_spin_orbit_eV": 1.43, "dimensions_of_bonding": 3, "is_polar": true, "nearest_neighbours_Å": {"Co–O": 1.82, "Bi–O": 2.07, "Ba–O": 2.62}, "neighbours": {"Ba1": "6 O at 2.62 to 2.73 Å", "Ba2": "8 O at 2.72 to 2.87 Å", "Bi": "6 O (1 at 2.07, 4 at 2.39 and 1 at 2.90 Å)", "Co": "4 O (1 at 1.82, 1 at 1.86 and 2 at 1.95 Å) [CoO₄, with angles of 98, 101, 130 and 132°]", "O1": "2 Co at 1.95 Å (132° apart), 2 Ba at 2.70 and 2.84 Å and 1 Bi at 2.90 Å", "O2": "2 Bi at 2.39 Å and 3 Ba (1 at 2.62 and 2 at 2.87 Å)", "O3": "1 Co at 1.86 Å, 2 Bi at 2.39 Å and 1 Ba at 2.72 Å", "O4": "1 Bi at 2.07 Å and 4 Ba (2 at 2.73 and 2 at 2.74 Å)", "O5": "1 Co at 1.82 Å and 4 Ba (2 at 2.72 and 2 at 2.85 Å)"}, "shortest_distances_of_other_pairs_Å": {"Bi–Co": 3.41, "Ba–Bi": 3.44, "Ba–Co": 3.48, "Ba–Ba": 3.57, "Bi–Bi": 3.57, "Co–Co": 3.57}, "lowest_mixture_of_other_formulas": [{"formula": "Ba2Bi2O5", "space_group": "P2_1/c", "share_of_atoms": 0.5, "formation_energy_eV_per_atom": -2.173, "structure_is_from": "the Materials Project"}, {"formula": "Ba2Co2O5", "space_group": "P2_1", "share_of_atoms": 0.5, "formation_energy_eV_per_atom": -2.057, "structure_is_from": "our own calculations"}], "energy_above_that_mixture_meV_per_atom": 76}, "structure": {"cell": {"a": 3.574, "b": 14.265, "c": 12.275}, "sites": [["Ba", "4a", 0, 0.0817, 0], ["Ba", "4a", 0, 0.1565, 0.3062], ["Bi", "4a", 0, 0.1964, 0.5827], ["Co", "4a", 0, 0.4542, 0.2425], ["O", "4a", 0, 0.0151, 0.6889], ["O", "4a", 0, 0.2625, 0.9626], ["O", "4a", 0, 0.3273, 0.2088], ["O", "4a", 0, 0.334, 0.6371], ["O", "4a", 0, 0.4875, 0.874]], "relaxed_in": "r²SCAN+U (U = 2.3 eV on Co)", "before_relaxation": {"source": "a calculated one from the Alexandria database", "space_group": "Cmc2_1", "cell": {"a": 3.621, "b": 14.589, "c": 12.316}, "sites": [["Ba", "4a", 0, 0.0873, 0], ["Ba", "4a", 0, 0.1519, 0.3082], ["Bi", "4a", 0, 0.1957, 0.5892], ["Co", "4a", 0, 0.4516, 0.2431], ["O", "4a", 0, 0.0166, 0.6831], ["O", "4a", 0, 0.2698, 0.9665], ["O", "4a", 0, 0.3262, 0.2184], ["O", "4a", 0, 0.3351, 0.6394], ["O", "4a", 0, 0.491, 0.8741]]}}, "notes_on_the_results": {"notes": ["Through its 6 O, Ba1 shares a face with 1 Ba, edges with 3 Ba and 2 Bi, and corners with 6 Ba (Ba–O–Ba 121 to 159°), 1 Bi and 4 Co. Through its 8 O, Ba2 shares faces with 3 Ba, edges with 1 Ba, 3 Bi and 2 Co, and corners with 6 Ba, 3 Bi and 1 Co. Through its 6 O, Bi shares edges with 5 Ba, 2 Bi and 2 Co, and corners with 4 Ba. Through its 4 O, Co shares edges with 2 Ba and 2 Bi, and corners with 5 Ba and 2 Co (Co–O–Co 132°).", "Occupations of the d shells' natural orbitals, out of 1 for each spin, with U = 2.3 eV on Co: Co, majority 1.00, 0.99 × 4 and minority 0.98, 0.37, 0.28, 0.24, 0.17.", "The electrons with a U may settle in several states, and this is the lowest that a search found in this cell."]}, "run_times": {"relaxation_and_ground_state": ["The learned potential PET-OMat, first guess at the structure, which DFT may not use (18 atoms): 14 s on 4 vCPUs (AMD EPYC).", "r²SCAN+U single point, 8 runs (18 atoms): from 21 s (40 k-points, light settings) to 39 s (40 k-points, spin-polarised) on 4 vCPUs (AMD EPYC), summing to 4.1 min.", "r²SCAN+U single point, 13 runs (spin-polarised): from 15 s (36 atoms, 12 k-points, light settings) to 71 s (72 atoms, 24 k-points, light settings) on 16 vCPUs (AMD EPYC), summing to 6.0 min.", "r²SCAN+U search for the lowest filling of the orbitals, 2 runs (spin-polarised, light settings): 41 s (36 atoms, 4 k-points) and 93 s (18 atoms, 10 k-points) on 4 vCPUs (AMD EPYC).", "r²SCAN+U relaxation, 2 runs (spin-polarised, 7 steps): 27 s (18 atoms, 40 k-points) and 53 s (36 atoms, 20 k-points) on 16 vCPUs (AMD EPYC).", "r²SCAN+U single point with band energies, 3 runs (36 atoms, spin-polarised): from 29 s (12 k-points, bands at 13 k-points) to 2.0 min (60 k-points, bands at 65 k-points) on 16 vCPUs (AMD EPYC), summing to 4.1 min.", "r²SCAN+U+SOC single point with band energies (36 atoms, 12 k-points, bands at 13 k-points): 74 s on 16 vCPUs (AMD EPYC).", "Together these used 3.8 vCPU-hours."]}}